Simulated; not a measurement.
{"fragment": "SiClCH2CHCH2", "formula": "SiC3H5Cl", "face": "NiSi(111)", "about": "Part of a network of reactions for the thermal atomic layer deposition of NiSi on itself. The slab was cut from the crystal at rev-vdW-DF2's lattice (a = 5.156, b = 3.364, c = 5.600 Å), and is 8.2 Å thick, with its lowest 57% of atoms held and Ni and Si outermost. In rev-vdW-DF2 it had the lowest surface energy, by only 1 to 3%, of 39 endings of 9 low-index faces that aren't polar, each in its smallest cell, at chemical potentials midway between those of the film's equilibria with its two neighbouring solids. In rev-vdW-DF2's tests of this slab with Cl, CO and an adatom, a finer k-mesh than the energies' moved an energy of adsorption by up to 0.01 eV (0.8%), a wider cell (where the site was the same) by 0.009 eV (0.7%), and more held layers by 0.03 eV (2.3%), where the percentages are of those energies' mean size.", "method": "Plane-wave PAW DFT. rev-vdW-DF2 made the structures and vibrations, from starts that learned potentials proposed, and r²SCAN+rVV10, optB88-vdW and RPBE are single points on those structures. optB88-vdW is close kin to rev-vdW-DF2, so their agreement shows little, and RPBE has no dispersion, so it binds large fragments too weakly. A star marks what is adsorbed. Each fragment is alone in its cell on a clean face, where a film that grows is crowded and rough. Energies are electronic, with no zero-point energy unless they say so. The slab is Ni42Si48, with its lowest 51 atoms held, in a cell of 1.16 nm² by 25 Å, with a dipole correction. Its k-mesh is 2×2 shifted for structures and 3×3 shifted for energies, which are extrapolated from a Gaussian smearing of 0.2 eV. Each energy had a search for lower electronic states. rev-vdW-DF2's also tested for a magnet, and the other methods have spin only where it found one. Free molecules and solids were relaxed in rev-vdW-DF2 too, in cells and meshes of their own, and each method has one cutoff for them and the slab. Atoms count as bonded within 1.22 times the sum of their covalent radii plus 0.1 Å, and hollows of different stacking aren't told apart. Wavenumbers are with the slab held still, so by the reduced mass the stretch of a bond to one of its atoms is too low, by up to about half where that atom is much the lighter.", "search": "The learned potential PET-MAD relaxed 112 starts, which were made by docking it at random sites. It then tried 96 changes to the lowest. Another learned potential relaxed 144 more starts. DFT relaxed 5 of the proposed structures.", "known_errors": ["Against 9 binding energies of H, O and small molecules on Ru, Rh and Ir, derived from measurements, the mean absolute error was 0.33 eV (29% of the mean size) in rev-vdW-DF2, 0.49 (43%) in r²SCAN+rVV10, 0.33 (29%) in optB88-vdW and 0.29 (25%) in RPBE. In rev-vdW-DF2, all of them were too strong. RPBE's error is mostly that of NH₃ and two alkanes, which it binds too weakly or not at all. In rev-vdW-DF2, 7 differences between them of over 0.2 eV (0.61 on average) were 25% off, and 100% had the right sign. So rev-vdW-DF2 missed our pass mark (0.2 eV and 25%, with differences under 50% off and 85% right in sign). Trends between faces are barely tested. No measured case had a halogen, a precursor or a large ligand, or was on Mo or a compound.", "A random 75 early fragments were searched again, about three times as hard and from another seed. In rev-vdW-DF2 that found a state over 0.1 eV lower (3% of a mean formation energy) in 6 of them, by at most 0.8 eV. The larger ones among them had had about 50 to 65 starts on PET-MAD, where later ones have 112."], "first_starts_that_became_something_else_on_PET-MAD": {"SiCH2CHCH2* + Cl*": 16, "cyclo[CH(CH2)CH2SiCl]*": 4, "CH2CHCH2* + Cl* + Si*": 1, "cyclo[CH(CH2)CH2Si]* + Cl*": 1, "others": 1}, "formation_energy_eV": {"reaction": "3 CH4(g) + SiH4(g) + HCl(g) → SiClCH2CHCH2* + 6 H2(g)", "rev-vdW-DF2": 0.0, "r²SCAN+rVV10": 0.05, "optB88-vdW": 0.06, "RPBE": 1.56, "range": "1.56 eV, 374% of their mean size (0.06 eV without RPBE)", "signs": "too near zero to tell"}, "in_rev-vdW-DF2": {"bonded": "C to 1 Si (×2); Si to 1 Ni and 2 Si", "bonds_to_the_slab_Å": {"C1–Si(s)": [1.92], "C4–Si(s)": [1.96], "Si9–Ni(s)": [2.38], "Si9–Si(s)": [2.4, 2.66]}, "own_bonds_Å": {"C1–C4": 1.54, "C4–C6": 1.53, "C6–Si9": 1.91, "Si9–Cl10": 2.13}, "bader_charge_e": -1.13, "bader_charges_e": {"C1": -0.64, "C4": -0.55, "C6": -0.63, "Si9": 1.33, "Cl10": -0.75}, "work_function_eV": {"clean": 4.92, "with_it": 4.71}, "d_band_centre_of_the_bonded_atoms_when_clean_eV": -1.9, "largest_move_of_a_slab_atom_Å": 1.18, "poses_and_their_eV_above_it_on_the_structures_mesh": [["C to 1 Si (×2); Si to 1 Ni and 2 Si", 0.0], ["C to 1 Si (×2); Si to 2 Si", 0.22], ["C to 1 Si (×2); Si to 2 Ni and 2 Si", 0.24], ["C to 1 Si (×2); Si to 1 Ni and 1 Si", 0.34], ["C to 1 Si (×2); Si to 2 Si", 0.58]], "structure_Å": "C1 0.00 0.00 1.84; H2 0.45 0.79 2.46; H3 0.25 -0.97 2.30; C4 -1.52 0.18 1.71; H5 -1.79 1.20 2.05; C6 -2.38 -0.86 2.43; H7 -3.33 -0.43 2.77; H8 -1.87 -1.31 3.29; Si9 -2.80 -2.25 1.17; Cl10 -3.14 -3.93 2.43; Si(s) 0.77 0.05 0.09; Si(s) -2.05 0.27 -0.18; Si(s) -3.87 -3.85 -0.65; Ni(s) -4.50 -1.56 -0.34; Si(s) -0.91 -2.78 -0.21"}, "notes_on_the_results": {"doubts": ["It moves an atom of the slab by 1.18 Å, so it doesn't simply lie on the face as that was cut."]}, "run_times": ["a search for a fragment's poses with the learned potential PET-MAD (100 atoms): 1,097 s on 16 vCPUs (AMD EPYC).", "relaxations with a learned potential, and not DFT (100 atoms): 27 s on one shared H100.", "rev-vdW-DF2 relaxation of a slab, 6 runs (90 to 100 atoms): 40 to 141 s each on 16 vCPUs (AMD EPYC).", "rev-vdW-DF2 single point on a slab, with a search for lower electronic states, 3 runs (90 to 100 atoms): 27 to 371 s each on 16 vCPUs (AMD EPYC).", "r²SCAN+rVV10 single point on a slab, with a search for lower electronic states, 2 runs (90 to 100 atoms): 126 to 266 s each on 16 vCPUs (AMD EPYC).", "optB88-vdW single point on a slab, with a search for lower electronic states, 2 runs (90 to 100 atoms): 44 to 86 s each on 16 vCPUs (AMD EPYC).", "RPBE single point on a slab, with a search for lower electronic states, 2 runs (90 to 100 atoms): 29 to 57 s each on 16 vCPUs (AMD EPYC).", "rev-vdW-DF2 force constants of an adsorbate by finite differences in the DFT code, 2 runs (100 atoms): 663 to 716 s each on 16 vCPUs (AMD EPYC)."]}